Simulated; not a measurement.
{"formula": "K2NaBiO4", "space_group": "I-4", "property": "band gap", "method": {"name": "HSE06, without phonons or spin–orbit coupling, but for the values that name the coupling", "program": "dft", "known_error": "In our tests on 150 semiconductors to which it gave 1 to 4 eV, HSE06 missed the measured gap by 0.3 eV on average, and was up to about 1 eV too narrow in ionic ones."}, "notes": ["The change that spin–orbit coupling makes to the gap is from HSE06 made self-consistent with it."], "structure": {"cell": {"a": 6.249, "c": 7.744}, "sites": [["K", "2a", 0, 0, 0], ["K", "2c", 0, 0.5, 0.25], ["Na", "2b", 0, 0, 0.5], ["Bi", "2d", 0, 0.5, 0.75], ["O", "8g", 0.1702, 0.287, 0.6134]], "relaxed_in": "r²SCAN", "starting_structure": "a calculated one from the Alexandria database"}, "values": {"band_gap_eV": 3.21, "gap_type": "direct", "valence_top_at": "Γ", "conduction_bottom_at": "Γ", "least_direct_gap_eV": 3.21, "band_gap_with_spin_orbit_eV": 3.23, "least_direct_gap_with_spin_orbit_eV": 3.23}, "ground_state": {"method": "r²SCAN", "program": "dft", "energy_above_hull_meV_per_atom": 71, "band_gap_eV": 2.18, "band_gap_with_spin_orbit_eV": 2.2, "magnetic_order": "none"}, "notes_on_the_results": {"notes": ["The remaining notes are on the crystal's structure and ground state.", "The crystal lies 71 meV per atom above another structure of this formula, one from our own calculations in space group P2/c."]}, "run_times": {"this_property": ["HSE06 single point with band energies (8 atoms, 4×4×4 k-mesh, bands at 1 k-point): 7 s on 16 vCPUs (AMD EPYC).", "HSE06 single point (8 atoms, 3×3×3 k-mesh): 4 s on 16 vCPUs (AMD EPYC).", "HSE06+SOC single point (8 atoms, 3×3×3 k-mesh): 66 s on 16 vCPUs (Intel Xeon).", "Together these used 21 vCPU-minutes."]}}